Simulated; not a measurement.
{"formula": "RaFeN3", "space_group": "Cmcm", "property": "refractive index and optical absorption", "method": {"name": "r²SCAN by independent particles, moved to HSE06's gap, without excitons, local fields, phonons or spin–orbit coupling", "program": "dft", "known_error": "We have no test on magnets, and in our tests on 54 other crystals with direct gaps over 1.2 eV, it missed the refractive index measured below the gap by 3% on average."}, "notes": ["HSE06 can open a false gap in a magnetic chalcogenide, pnictide or intermetallic compound of V, Cr, Fe, Co or Ni that is really a metal, or make a real gap far too wide: in one of our tests three times the measured one.", "The onsets share the error of HSE06's gap. In our tests on 44 magnetic insulators of 3d metals, HSE06 missed the measured gap, mostly an edge of absorption, by 0.7 eV on average, and was usually too wide.", "The remaining notes are on the crystal's structure and ground state.", "Nearly all the compounds of Ra from which the hull is built are copies of like elements' compounds, so a missing competing phase is likelier than usual.", "r²SCAN can choose the wrong magnetic order, or give one to a crystal that really has none."], "caution": "Some of these results are doubtful; see the notes after them.", "values": {"refractive_index_at_long_wavelengths": 2.92, "electronic_permittivity": 8.52, "refractive_index_at_589_nm": 3.67, "refractive_index_at_589_nm_by_polarisation": {"along a": 4.53, "along b": 3.01, "along c": 3.35}, "birefringence_at_long_wavelengths": 0.754, "birefringence_at_589_nm": 1.515, "abbe_number": null, "onset_of_direct_absorption_at_1_per_μm_eV": 1.93, "onset_above_band_gap_eV": 0.13, "onset_of_direct_absorption_at_10_per_μm_eV": 2.37, "direct_absorption_at_589_nm_per_μm": 5.7, "efficiency_of_an_ideal_solar_cell_0.5_μm_thick_by_direct_absorption_percent": 23.0}, "structure": {"cell": {"a": 4.206, "b": 12.94, "c": 5.89}, "sites": [["Ra", "4c", 0, 0.377, 0.25], ["Fe", "4c", 0, 0.0834, 0.25], ["N", "4a", 0, 0, 0], ["N", "8g", 0.1466, 0.6724, 0.25]], "relaxed_in": "r²SCAN", "starting_structure": "a guess, made by putting other elements into another crystal's structure, with its cell estimated from like compounds, by learned potentials and a fit to DFT's volumes"}, "ground_state": {"method": "r²SCAN", "program": "dft", "energy_above_hull_meV_per_atom": 0, "magnetic_order": "antiferromagnetic"}, "notes_on_the_results": {"notes": ["Every transition is moved up by 1.25 eV, which makes the least direct gap 1.84 eV, as in HSE06. The band gap in HSE06 is 1.80 eV, and without phonons nothing is absorbed between the two.", "The transition across r²SCAN's least direct gap, at Γ, is forbidden or nearly so: its Kane energy 2|p|²/m is under 0.01 eV. The first transition at that point whose mean Kane energy is 1 eV or more lies 1.94 eV higher.", "Some polarisation reaches 1 per μm at 1.90 eV, and at 2.31 eV all of them do, a spread of 0.41 eV. By axis, it is first reached at 1.97 eV along a, 2.31 eV along b and 1.90 eV along c.", "Up to 9 eV, the mean ε₂, smoothed by 0.1 eV, has peaks of 15 at 2.7 eV and 11 at 3.9 eV.", "Light of 589 nm lies above the direct gap, so the index there is the real part of a complex one, which we haven't tested and which can change fast with the wavelength. The mean index rises by 0.9238 from 656 to 486 nm, for an Abbe number of 2.9, which doesn't count, since the crystal absorbs at or near those wavelengths.", "Sunlight (AM1.5G) offers 19.6 mA/cm² above the band gap of 1.80 eV, of which a film 500 nm thick on a mirror, with no reflection at its front, absorbs 16.6. With only the radiative loss of a perfect absorber with that gap, a film's efficiency would be 23.0%. That is as uncertain as the absorption near the edge.", "The shift exceeds the gap that it corrects, so the strength of the absorption near the edge is uncertain. Where that absorption is strong, the index is uncertain too, even at long wavelengths. In a magnet one shift for all transitions is crude, and those within an ion's own shell, which colour many such crystals, are missing.", "The remaining notes are on the crystal's structure and ground state.", "Without a U, the gap in r²SCAN of a compound with moments on an open d shell can be several times too narrow."]}, "run_times": {"this_property": ["HSE06 single point with band energies (10 atoms, 48 k-points, bands at 1 k-point, spin-polarised): 46 s on 16 vCPUs (Intel Xeon).", "r²SCAN single point with independent-particle optics, 2 runs (10 atoms, 240 k-points, spin-polarised): 3.2 min (1 k-point for the optics, 34 empty bands) and 53 min (54 empty bands, k·p interpolation between the k-points) on 4 vCPUs (Intel Xeon).", "Together these used 3.9 vCPU-hours."]}}